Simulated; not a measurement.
{"material": "amorphous SiO₂/largely crystalline HfO₂ with an oxide layer of 75% Ba and 25% W", "family": "dipole layers between amorphous silica and largely crystalline hafnia", "design": {"dopant": "W", "codopant": "Ba", "share": 75}, "added_cations_1e14_per_cm2": {"Ba": 5.44, "W": 1.81}, "method": "Learned potentials made this structure. NEP89 quenched the two films, and PET-MAD relaxed them, and then, with every mass set to 25 u, melted the middle of the stack at 5000 K, held it at 3200 K for 4.5 ps, cooled it to 1400 K in 9 ps and then to 100 K, and relaxed it. r²SCAN at 500 eV (PAW, Γ point, dipole correction) then relaxed it for up to 12 steps, towards 0.12 eV/Å. Atoms tagged 0 stayed where the potentials put them, and those tagged 2 moved as one body. The undoped stacks' and crystalline oxides' values were calculated beforehand in the DFT code, with the same PAW files. A threshold shift is the vacuum step of a blank, which is the same stack with a layer of HfO₂, less this stack's.", "check_against_measurements": "This method missed its check: for six elements, differences between mean shifts were 0.32 V off, where 0.25 was allowed and predicting no change gives 0.44. That supports a large change's direction, and not its size. The other quantities are unchecked. No measured shift was compared for Ba. No measured shift was compared for W.", "limits": "There is no silicon channel, gate metal or fixed charge, and the layer was put at the interface by hand. The potentials have no explicit long-range electrostatics. PET-MAD's energies favour large dipoles more than r²SCAN's do, so it probably exaggerates differences between layers. The slab's free faces can set its gap. The melt's height is fixed by an assumed volume for each oxide, which the added thickness mostly repeats.", "note": "This is one small glass. Its step scatters from glass to glass by 0.6 to 1.2 V, depending on the layer, so only the mean of many is a prediction. A state's shares are as the DFT code divides it among the atoms, and another division would give other shares.", "zero_of_the_shifts": "The blank only adds HfO₂ to HfO₂, which should shift nothing, yet its vacuum step lies 0.26 ± 0.05 V from that of the stack with no layer, for an unknown cause. So the zero of these shifts is unsure by about that much, and those from the blank were mostly more negative than the measured ones.", "threshold_shift_of_all_cells_V": {"mean": -1.109, "standard_error": 0.077, "cells": 126, "mean_from_the_stack_with_no_layer": -0.844}, "r2SCAN": {"vacuum_step_hafnia_less_silica_eV": -0.45, "slab_gap_eV": 2.634, "highest_filled_state_shares": {"O": 0.96, "Si": 0.0, "Hf": 0.04, "Ba": 0.0, "W": 0.0}, "lowest_empty_state_shares": {"O": 0.39, "Si": 0.02, "Hf": 0.01, "Ba": 0.01, "W": 0.56}, "threshold_shift_V": -0.978, "largest_force_left_eV_per_angstrom": 0.09, "dopants": {"Ba": {"effective_coordination_number": 5.94, "oxygen_bond_angstrom": 2.744, "share_of_its_oxygens_on_Si": 0.29, "share_of_its_oxygens_on_Hf": 0.68}, "W": {"effective_coordination_number": 5.22, "oxygen_bond_angstrom": 1.878, "share_of_its_oxygens_on_Si": 0.36, "share_of_its_oxygens_on_Hf": 0.45}}, "Si_O_Si_bridges": 44, "oxygens_on_one_Si": 8, "O_O_bonds": 0}, "structure_from_the_learned_potentials": {"cell_angstrom": [10.5, 10.5, 30.0], "elements": "O Si Si Si O O O Si O O O Si Si O Si O Si Si Si O Si O O Si O O O Si Si O O O O O Si O O Si O O Si O O O O Si O O Si O O O O Si O Si O O O Si Si O O Si O O O O O O O O O O O O O O O Hf O O O Hf O O O Hf O O Hf O Hf O O O O Hf O O O Hf O O Hf O O Hf Hf Hf O O O Hf O Hf O O O O O Hf Hf Hf Hf O O O Hf Hf O O Hf O O O Hf Hf Hf O Hf O O O O Ba O O O O Ba O O W O Ba Ba O O Ba O W Ba O", "tags": "00111100000110111001000110100110001110100111110011010100111110001101111012212111111212121221211121122221122121122121221212122111122212221121222111111111111111111111", "positions_angstrom": [[3.377, 3.662, 5.9], [4.443, 4.417, 6.884], [6.997, 6.371, 9.068], [5.118, 0.057, 13.87], [7.806, 6.782, 12.578], [0.881, 6.263, 12.061], [4.053, 10.207, 8.349], [3.452, 9.07, 7.346], [10.32, 10.194, 5.714], [0.429, 7.787, 6.997], [9.6, 4.135, 7.212], [3.569, 8.595, 12.105], [4.691, 10.254, 9.843], [0.727, 4.237, 5.257], [4.738, 1.931, 11.64], [3.919, 0.918, 10.681], [0.765, 7.736, 11.37], [1.226, 7.245, 8.346], [0.24, 4.218, 8.33], [5.458, 2.934, 10.59], [5.361, 7.169, 6.829], [0.87, 9.965, 8.169], [9.397, 2.346, 5.223], [8.288, 7.864, 11.445], [0.703, 1.326, 10.035], [4.699, 8.564, 6.442], [7.98, 1.494, 11.371], [9.644, 3.925, 5.625], [10.428, 0.563, 8.844], [1.927, 8.754, 11.844], [9.018, 10.482, 9.502], [4.219, 6.012, 6.762], [7.773, 5.666, 7.856], [6.551, 6.678, 5.837], [0.43, 2.75, 10.758], [5.644, 1.106, 12.698], [10.123, 3.695, 9.721], [0.819, 9.331, 6.669], [3.77, 9.837, 13.217], [2.749, 7.837, 8.184], [1.814, 3.294, 6.103], [8.05, 7.141, 10.02], [4.526, 0.854, 15.15], [6.203, 7.211, 16.556], [7.114, 3.515, 16.925], [2.959, 4.124, 11.98], [6.019, 4.172, 6.492], [0.948, 5.666, 8.442], [7.724, 0.14, 10.508], [6.282, 0.151, 9.738], [9.992, 1.498, 7.591], [9.808, 8.266, 11.874], [1.41, 1.772, 5.693], [4.88, 4.269, 9.86], [2.364, 9.515, 6.218], [7.235, 5.285, 6.347], [3.929, 7.271, 12.849], [1.784, 3.501, 11.087], [0.675, 7.75, 9.774], [8.561, 2.464, 12.559], [8.016, 5.315, 13.294], [4.112, 3.984, 8.409], [5.928, 7.349, 8.357], [10.37, 1.303, 6.009], [6.158, 5.243, 9.832], [10.192, 2.541, 12.18], [1.483, 3.366, 7.701], [7.583, 9.312, 11.469], [4.401, 8.916, 10.724], [8.009, 4.021, 12.337], [3.837, 4.947, 10.913], [8.346, 4.826, 5.23], [4.821, 9.541, 17.349], [3.39, 5.356, 22.959], [10.389, 0.105, 22.956], [7.531, 3.922, 19.866], [6.889, 7.884, 22.769], [5.916, 5.3, 18.306], [2.697, 4.788, 18.054], [6.084, 3.112, 18.705], [2.045, 9.92, 16.593], [5.045, 1.17, 21.125], [1.113, 7.37, 14.553], [10.39, 3.882, 24.345], [9.519, 8.31, 17.527], [8.638, 2.589, 24.716], [1.816, 3.771, 20.404], [1.639, 1.219, 23.239], [9.785, 10.394, 15.78], [5.139, 7.841, 24.724], [3.39, 3.881, 24.342], [4.568, 2.599, 17.315], [5.141, 1.218, 23.239], [5.694, 9.172, 20.003], [10.276, 5.747, 19.1], [0.512, 9.094, 19.534], [3.388, 2.63, 22.756], [3.242, 2.161, 20.562], [4.478, 3.663, 19.935], [1.643, 5.029, 24.776], [3.389, 0.103, 22.953], [8.639, 6.474, 23.256], [1.639, 2.588, 24.71], [3.796, 7.174, 18.889], [3.375, 5.421, 19.855], [8.64, 10.285, 24.773], [10.39, 5.358, 22.963], [6.844, 0.204, 20.51], [10.388, 9.138, 24.352], [3.234, 3.864, 16.464], [2.191, 2.167, 16.185], [5.14, 2.587, 24.711], [10.382, 2.634, 22.758], [9.356, 7.718, 19.405], [5.14, 5.028, 24.774], [10.203, 0.312, 20.427], [10.38, 7.885, 22.77], [8.637, 7.842, 24.731], [7.38, 7.21, 19.172], [6.888, 2.632, 22.756], [9.57, 5.455, 13.946], [8.639, 1.222, 23.242], [6.964, 5.688, 20.439], [5.142, 6.47, 23.252], [6.891, 3.881, 24.344], [8.592, 1.247, 21.149], [5.085, 6.103, 21.031], [1.727, 6.284, 21.043], [3.605, 0.691, 17.042], [3.39, 9.137, 24.348], [6.892, 5.357, 22.961], [1.641, 10.284, 24.77], [0.262, 4.976, 20.808], [5.138, 10.284, 24.771], [1.637, 7.842, 24.723], [8.641, 5.03, 24.777], [5.526, 7.998, 18.419], [0.235, 9.936, 17.426], [6.89, 9.136, 24.35], [10.232, 1.027, 18.58], [1.64, 6.471, 23.253], [6.89, 0.104, 22.956], [3.387, 7.882, 22.768], [8.571, 9.425, 20.241], [1.564, 1.002, 21.136], [7.296, 1.018, 16.014], [6.995, 5.29, 14.515], [1.302, 4.825, 15.492], [4.783, 5.009, 15.805], [6.772, 1.238, 18.821], [3.035, 9.133, 20.536], [3.743, 2.82, 12.567], [6.272, 9.572, 14.369], [0.909, 5.757, 13.955], [3.176, 0.972, 18.995], [3.941, 7.69, 15.276], [10.005, 3.875, 17.315], [2.472, 4.84, 13.338], [8.833, 6.226, 21.142], [1.198, 0.768, 14.22], [8.5, 2.013, 14.061], [6.603, 5.334, 16.483], [8.41, 8.122, 15.162], [8.352, 5.766, 16.624]]}, "structure_after_r2SCAN": {"cell_angstrom": [10.5, 10.5, 30.0], "elements": "O Si Si Si O O O Si O O O Si Si O Si O Si Si Si O Si O O Si O O O Si Si O O O O O Si O O Si O O Si O O O O Si O O Si O O O O Si O Si O O O Si Si O O Si O O O O O O O O O O O O O O O Hf O O O Hf O O O Hf O O Hf O Hf O O O O Hf O O O Hf O O Hf O O Hf Hf Hf O O O Hf O Hf O O O O O Hf Hf Hf Hf O O O Hf Hf O O Hf O O O Hf Hf Hf O Hf O O O O Ba O O O O Ba O O W O Ba Ba O O Ba O W Ba O", "tags": "00111100000110111001000110100110001110100111110011010100111110001101111012212111111212121221211121122221122121122121221212122111122212221121222111111111111111111111", "positions_angstrom": [[3.377, 3.662, 5.9], [4.443, 4.417, 6.884], [6.996, 6.37, 9.063], [5.087, 0.069, 13.826], [7.745, 6.766, 12.514], [0.917, 6.23, 11.979], [4.053, 10.207, 8.349], [3.452, 9.07, 7.346], [10.32, 10.194, 5.714], [0.429, 7.787, 6.997], [9.6, 4.135, 7.212], [3.555, 8.594, 12.089], [4.691, 10.253, 9.84], [0.727, 4.237, 5.257], [4.739, 1.936, 11.612], [3.912, 0.93, 10.65], [0.76, 7.717, 11.342], [1.226, 7.245, 8.346], [0.24, 4.218, 8.33], [5.464, 2.933, 10.56], [5.361, 7.169, 6.829], [0.87, 9.965, 8.169], [9.397, 2.346, 5.223], [8.283, 7.851, 11.42], [0.692, 1.329, 10.038], [4.699, 8.564, 6.442], [7.991, 1.474, 11.342], [9.644, 3.925, 5.625], [10.428, 0.563, 8.844], [1.919, 8.743, 11.795], [9.019, 10.463, 9.48], [4.219, 6.012, 6.762], [7.773, 5.666, 7.856], [6.551, 6.678, 5.837], [0.431, 2.758, 10.753], [5.644, 1.088, 12.642], [10.122, 3.7, 9.719], [0.819, 9.331, 6.669], [3.74, 9.853, 13.175], [2.749, 7.837, 8.184], [1.814, 3.294, 6.103], [8.066, 7.147, 9.983], [4.505, 0.92, 15.068], [6.123, 7.271, 16.453], [7.017, 3.595, 16.884], [2.958, 4.126, 11.978], [6.019, 4.172, 6.492], [0.948, 5.666, 8.442], [7.728, 0.124, 10.487], [6.284, 0.134, 9.721], [9.992, 1.498, 7.591], [9.803, 8.224, 11.872], [1.41, 1.772, 5.693], [4.879, 4.275, 9.859], [2.364, 9.515, 6.218], [7.235, 5.285, 6.347], [3.908, 7.274, 12.839], [1.798, 3.476, 11.08], [0.637, 7.763, 9.747], [8.536, 2.475, 12.516], [7.959, 5.296, 13.221], [4.112, 3.984, 8.409], [5.928, 7.349, 8.357], [10.37, 1.303, 6.009], [6.155, 5.249, 9.828], [10.172, 2.569, 12.162], [1.483, 3.366, 7.701], [7.59, 9.303, 11.45], [4.401, 8.915, 10.714], [7.947, 4.006, 12.254], [3.833, 4.949, 10.907], [8.346, 4.826, 5.23], [4.758, 9.622, 17.244], [3.268, 5.579, 22.806], [10.267, 0.328, 22.803], [7.404, 4.024, 19.802], [6.767, 8.106, 22.616], [5.82, 5.401, 18.219], [2.627, 4.88, 17.897], [5.979, 3.196, 18.646], [1.978, 9.969, 16.5], [4.937, 1.343, 20.969], [1.041, 7.374, 14.469], [10.268, 4.105, 24.192], [9.449, 8.381, 17.431], [8.516, 2.811, 24.563], [1.688, 3.909, 20.245], [1.517, 1.442, 23.086], [9.727, 10.447, 15.686], [5.017, 8.064, 24.572], [3.268, 4.104, 24.189], [4.493, 2.671, 17.212], [5.019, 1.441, 23.086], [5.577, 9.284, 19.883], [10.157, 5.838, 18.999], [0.401, 9.212, 19.442], [3.266, 2.852, 22.603], [3.116, 2.306, 20.41], [4.345, 3.808, 19.804], [1.521, 5.251, 24.623], [3.267, 0.326, 22.8], [8.518, 6.697, 23.103], [1.517, 2.811, 24.557], [3.662, 7.299, 18.711], [3.246, 5.566, 19.706], [8.518, 10.508, 24.62], [10.268, 5.581, 22.81], [6.732, 0.306, 20.416], [10.267, 9.361, 24.199], [3.176, 3.922, 16.329], [2.146, 2.211, 16.036], [5.018, 2.81, 24.558], [10.26, 2.856, 22.605], [9.251, 7.824, 19.322], [5.018, 5.25, 24.622], [10.08, 0.43, 20.309], [10.259, 8.108, 22.617], [8.515, 8.065, 24.578], [7.291, 7.322, 19.044], [6.766, 2.854, 22.604], [9.523, 5.432, 13.829], [8.517, 1.444, 23.089], [6.85, 5.801, 20.325], [5.02, 6.693, 23.1], [6.769, 4.103, 24.191], [8.478, 1.398, 21.001], [4.964, 6.277, 20.859], [1.604, 6.435, 20.895], [3.532, 0.764, 16.933], [3.268, 9.359, 24.195], [6.77, 5.579, 22.808], [1.519, 10.506, 24.617], [0.153, 5.1, 20.712], [5.016, 10.506, 24.618], [1.515, 8.065, 24.57], [8.519, 5.252, 24.624], [5.436, 8.077, 18.326], [0.162, 10.003, 17.335], [6.768, 9.359, 24.198], [10.121, 1.121, 18.446], [1.518, 6.694, 23.1], [6.768, 0.326, 22.803], [3.265, 8.104, 22.615], [8.452, 9.547, 20.145], [1.428, 1.178, 20.987], [7.225, 1.086, 15.977], [6.935, 5.256, 14.433], [1.208, 4.85, 15.429], [4.716, 5.074, 15.695], [6.682, 1.328, 18.722], [2.929, 9.282, 20.37], [3.761, 2.829, 12.547], [6.234, 9.592, 14.337], [0.852, 5.753, 13.886], [3.063, 1.086, 18.863], [3.807, 7.736, 15.277], [9.934, 3.938, 17.277], [2.442, 4.813, 13.337], [8.717, 6.387, 21.007], [1.108, 0.809, 14.134], [8.477, 2.048, 14.021], [6.525, 5.401, 16.398], [8.342, 8.161, 15.09], [8.274, 5.827, 16.512]]}, "run_times": ["melt and quench of 2 cells with the learned potential PET-MAD, 64 runs (164 atoms): 1,806 to 5,911 s each on 4 vCPUs (AMD EPYC, Intel Xeon).", "r²SCAN relaxation, 127 runs (164 atoms): 127 to 850 s each on 16 vCPUs (AMD EPYC, Intel Xeon).", "HSE06 single point, 4 runs (164 atoms): 457 to 719 s each on 16 vCPUs (AMD EPYC)."]}